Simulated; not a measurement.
{"formula": "Rb2CaBe2S4", "space_group": "C2/m", "property": "refractive index and optical absorption", "method": {"name": "r²SCAN by independent particles, moved to HSE06's gap, without excitons, local fields, phonons or spin–orbit coupling", "program": "dft", "known_error": "In our tests on 54 crystals with direct gaps over 1.2 eV, it missed the refractive index measured below the gap by 3% on average, while Abbe numbers were about a quarter too high, and absorption near the edge was often only half the measured."}, "notes": ["The onsets share the error of HSE06's gap. In our tests on 150 semiconductors to which it gave 1 to 4 eV, HSE06 missed the measured gap by 0.3 eV on average, and was up to about 1 eV too narrow in ionic ones.", "Coordinates of k are in the reciprocal axes of the conventional cell.", "The remaining notes are on the crystal's structure and ground state.", "The gap in r²SCAN is typically 20 to 30% too narrow, by our tests."], "values": {"refractive_index_at_long_wavelengths": 2.01, "electronic_permittivity": 4.02, "refractive_index_at_589_nm": 2.06, "refractive_index_at_589_nm_by_polarisation": {"perpendicular to the ab plane": 2.04, "along a": 2.07, "along b": 2.08}, "birefringence_at_long_wavelengths": 0.033, "birefringence_at_589_nm": 0.037, "abbe_number": 25, "onset_of_direct_absorption_at_1_per_μm_eV": 4.36, "onset_above_band_gap_eV": 0.42, "onset_of_direct_absorption_at_10_per_μm_eV": 5.09, "direct_absorption_at_589_nm_per_μm": 0, "efficiency_of_an_ideal_solar_cell_0.5_μm_thick_by_direct_absorption_percent": 0.0}, "structure": {"cell": {"a": 14.793, "b": 3.814, "c": 7.778, "beta": 110.47}, "sites": [["Rb", "4i", 0.129, 0, 0.5375], ["Ca", "2a", 0, 0, 0], ["Be", "4i", 0.3246, 0, 0.0341], ["S", "4i", 0.2079, 0, 0.1382], ["S", "4i", 0.4625, 0, 0.2215]], "relaxed_in": "r²SCAN", "starting_structure": "a calculated one from the Alexandria database"}, "ground_state": {"method": "r²SCAN", "program": "dft", "energy_above_hull_meV_per_atom": 43, "magnetic_order": "none"}, "notes_on_the_results": {"notes": ["Every transition is moved up by 0.57 eV, which makes the least direct gap 3.98 eV, as in HSE06. The band gap in HSE06 is 3.94 eV, and without phonons nothing is absorbed between the two.", "The transition across r²SCAN's least direct gap, at the zone-boundary point k = (1, 0, 0), is weak: its Kane energy 2|p|²/m is 0.17 eV, as a mean over polarisations. The first transition at that point whose mean Kane energy is 1 eV or more lies 1.15 eV higher.", "Direct absorption that is under 1 per μm, but can still matter in a thick piece, begins at the least direct gap of 3.98 eV.", "Some polarisation reaches 1 per μm at 4.11 eV, and at 4.78 eV all of them do, a spread of 0.67 eV. The first polarisation lies along b and the last perpendicular to the bc plane, 90° apart. In between, the strongest absorption falls back to 0.97 per μm, at 4.28 eV.", "Up to 11 eV, the mean ε₂, smoothed by 0.1 eV, has a peak of 7.8 at 7.8 eV."]}, "run_times": {"this_property": ["HSE06 single point with band energies (9 atoms, 36 k-points, bands at 3 k-points): 5 s on 16 vCPUs (AMD EPYC).", "r²SCAN single point with independent-particle optics (9 atoms, 96 k-points, 72 bands, k·p interpolation between the k-points): 25 s on 4 vCPUs (Intel Xeon).", "r²SCAN single point with independent-particle optics (9 atoms, 96 k-points, 1 k-point for the optics, 23 empty bands): 8 s on 4 vCPUs (Intel Xeon).", "Together these used 3.5 vCPU-minutes."]}}